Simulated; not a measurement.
{"film": "amorphous In–Ga–Zn oxide (In:Ga:Zn = 2:1:1)", "defect": "one H in an oxygen vacancy", "series": "Single H atoms in oxygen vacancies in amorphous In–Ga–Zn oxide (In:Ga:Zn = 2:1:1), from site to site", "method": "Plane-wave PAW DFT in our DFT code, at the one k-point (¼, ¼, ¼) and at the film's own fixed lattice. r²SCAN found the structures, with the middle of a smooth cutoff at 330 eV in the searches and then at 540 eV. HSE06, DD-PBE0 and HISS are single points at those structures, at 510 eV. DD-PBE0 has 1/ε∞ = 0.267 of exact exchange, by the film's calculated ε∞, and HISS is a double range-separated hybrid. An even number of electrons was relaxed without spin, and then tested for a lower magnetic state in r²SCAN, but in the hybrids only at saddles with a narrow gap. \"HSE06, relaxed\" is no single point, but has each structure converged again in HSE06. At each charge DFT relaxed starting structures about the site, and for a full shell that stayed there a learned potential proposed more. The lowest form at the site was taken, which needn't be the lowest in the cell. Where hops were searched, it then settled, step by step, into any lower minimum that it reaches with its electrons kept, either over less than 0.2 eV or, if that minimum is no hop away, by a way no higher than its lowest hop. Values are for the settled form unless they say otherwise. Only forms with the H on metal were searched, and a hydroxyl beside trapped electrons may lie lower. Further electrons count as the defect's if a metal within 4.2 Å of the H has a good share of them, so their trap may be a new bond beside it. Some starts at −1 moved metals or an O by 1 to 3 Å to make room for one, and how fast such a form arises is unknown. The learned potential followed up only the first round of those starts, and only where that gave a new or lower form. A formation energy has the Fermi level at the conduction edge, counts O from ½O₂ and H from ½H₂ at rest, and has Kumagai and Oba's correction for a charge's images. A level (q/q′) is the Fermi level at which those charges tie. Levels are counted from the same method's conduction edge in the perfect cell, with its atoms at rest, so a negative one is in the gap and a positive one in the band. That edge is at Γ, from a 2×2×2 mesh. Electrons that spread over more than a quarter of the atoms are the band's, and give no value. Atoms' shares and charges, lengths and harmonic wavenumbers are r²SCAN's. A free energy adds the ideal gas and three modes for each atom that comes or goes, and no other change in the film's vibrations or edges. To see whether the glass itself had relaxed, each full shell's form was undone, with any missing O put back in the best of up to 25 holes. A form one hop away wasn't, and may include such a gain. It's the end of one of the lowest few hops, and others may end lower. In, Ga and Zn count as bonded to O within 2.65, 2.35 and 2.5 Å, and to H within 2.45, 2.2 and 2.25. A bond to O is broken or made if it passes that by 0.15 Å on both sides. Coordinates are in Å from the O, the vacant site, the H or the middle of two H.", "film's_making": "The film is modelled by 8 cubic, periodic and stoichiometric cells of 171 atoms, with no surface and no hydrogen of their own. A learned potential cooled each from a melt, at 10 K/ps from 1,900 to 700 K, at no pressure. r²SCAN relaxed the cells to zero pressure, though a cube keeps a shear stress of about 1 GPa, and aged them: it put a vacancy (neutral, and +2) or a proton at each O, or a hydride beside each metal atom, relaxed, undid that and relaxed again, and kept any form that was over 0.04 eV lower with no O–O or metal–metal bond. A wider search can still find lower ones. A sputtered or ALD film isn't made so, and its structure may differ.", "known_errors": "At 34 sites r²SCAN's search was repeated with twice the effort and another seed. Of their 60 forms, 49 kept their energy within 0.05 eV. Seven came out lower, by up to 0.4 eV (about 30% of r²SCAN's gap), and four higher, by up to 0.75. Forms in five compositions were relaxed again in cells eight times as large, in r²SCAN at the lower cutoff and with no new search. Some bare vacancies then gave their electrons to the band, and fell by 0.4 to 1.5 eV (30% of r²SCAN's gap or more), so the small cell can hold forms that a film wouldn't. They were all three neutral ones whose filled level lay within 0.3 eV of the conduction edge, three of 13 from there to 0.7, and seven of nine at +1 within 0.6, but none of 13 deeper forms. With electrons kept at the defect, 39 levels moved by 0.05 eV (root mean square; 4% of that gap), and 81 formation energies by 0.06, but 20 others, in which more than five atoms move over 0.5 Å, by 0.18 (15%). At the same structures, 16 r²SCAN levels differed in VASP by 0.04 eV, and 40 formation energies by 0.07 (root mean squares; 3 and 5% of the gap). From each method's conduction edge, 29 levels lay on average 0.57 eV higher in r²SCAN than in the RPA with G₀W₀'s edge, and 0.40 higher in HSE06 (19 and 14% of G₀W₀'s gap). DD-PBE0's and HISS's differed from the RPA's by 2 and 5% of it (root mean squares), though their gaps are 17% wider. Those tests were made before starts that rearrange the film were added at −1. With about twice the starts, that form's energy then stayed within 0.05 eV at 11 of 16 sites, fell at two, by up to 0.7 eV (about half of r²SCAN's gap), and rose at three, by up to 0.5. In cells eight times as large, 20 forms with two electrons trapped beside one H were relaxed again too. Five of the nine whose filled level lay over r²SCAN's conduction edge or within 0.3 eV of it gave them to the band, but none of 11 deeper ones. With their electrons kept, their levels moved by 0.05 eV (root mean square; 3% of r²SCAN's gap). ", "lab_check": "We found no measured thermodynamic level or formation energy of this defect in an amorphous film, so those and their trends with composition are unchecked. In crystalline ZnO, r²SCAN makes H on an O site a shallow donor, as is observed. Five of hydrogen's harmonic wavenumbers in crystalline ZnO and In₂O₃ were 5.3% from measured ones in r²SCAN (root mean square, with the stretches' anharmonicity taken out), which just misses our bar of 5%. This defect's two were 8% low and 5% high. HSE06's gap of amorphous InGaZnO₄ is 21% under measured ones, and DD-PBE0's and HISS's are 8 to 9% over.", "cell": {"atoms": "In36 Ga18 Zn18 O99", "side_Å": 12.94, "film's_density_g/cm³": 6.1}, "site": "cell 8, site 152 (In3Zn), an O that was chosen at random, apart from its cell's others", "that_O_in_the_perfect_film": {"its_metals_(and_how_many_O_each_has)": "Zn at 1.98 Å (5 O), In at 2.07 Å (6 O), In at 2.15 Å (7 O), In at 2.28 Å (6 O)", "Bader_charge_e": -1.29, "electron's_potential_energy_over_the_mean_at_O_eV": 0.33, "atoms_within_3.5_Å_xyz": "O 0.00 0.00 0.00; Zn -1.61 0.91 -0.73; In 1.55 -1.35 -0.22; In 0.13 1.03 1.88; In 1.21 1.76 -0.82; O -0.61 2.44 0.28; O 2.27 -0.46 1.62; O -0.23 1.74 -2.32; O 2.68 0.28 -1.17; O 0.29 -2.65 -1.52; O -1.99 -0.46 -2.29; O -1.94 -2.41 0.10; O -1.92 0.39 2.46; O 2.04 2.07 1.24; Ga -1.51 -2.17 -1.76; O 1.08 -2.95 1.14; Ga -0.74 -3.13 1.30"}, "cell's_gap_eV": {"r²SCAN": 1.18, "HSE06": 2.25, "DD-PBE0": 3.1, "HISS": 3.16, "HSE06, relaxed": 2.33}, "calculated_static_permittivity_in_the_correction": 13.8, "charges": [{"charge": "+1", "starting_structures": "28", "hydrogen_is": "H on metal", "hydrogen": [{"nearest_O_Å": 2.451, "its_metals": "In at 1.92 Å (5 O), Zn at 1.92 Å (4 O)", "Bader_charge_e": -0.5}], "from_the_chosen_site_Å": 0.27, "film's_change": {"furthest_move": "O by 0.28 Å"}, "atoms_within_3.5_Å_xyz": "H 0.00 0.00 0.00; In 1.54 -1.14 -0.10; Zn -1.47 1.06 -0.63; O -0.41 2.37 0.47; In 0.36 1.22 2.13; In 1.41 2.06 -0.69; O 2.17 -0.16 1.76; O -1.85 -0.27 -2.13; O 0.36 -2.45 -1.39; O -1.82 -2.19 0.26; O -0.08 1.91 -2.14; O 2.70 0.45 -0.97; Ga -1.46 -2.01 -1.62; O -1.72 0.55 2.56; O 1.17 -2.74 1.28; Zn -0.31 0.47 -3.32; Ga -0.65 -2.97 1.47; O 2.19 2.32 1.37", "H's_wavenumbers_cm⁻¹": [1333, 774, 613], "formation_energy_eV": {"r²SCAN": 2.77, "HSE06": 2.79, "DD-PBE0": 3.18, "HISS": 3.48, "HSE06, relaxed": 2.83}, "of_which_the_images'_correction_in_r²SCAN_eV": 0.1, "a_lower_form_one_hop_away": {"hop": "from H on metal to a hydroxyl", "barrier_in_r²SCAN_eV": 0.98, "formation_energy_eV": {"r²SCAN": 1.86, "HSE06": 1.8, "DD-PBE0": 2.2, "HISS": 2.62, "HSE06, relaxed": 1.84}}, "to_add_for_a_free_energy_eV": {"for its O, against 0.2 bar of O₂": {"100 °C": -0.39}, "for its H, against 0.05 bar of H₂": {"100 °C": 0.28, "250 °C": 0.4}, "note": "Those two gases can't be in equilibrium together. In H₂, water sets a far lower potential for O, which wasn't calculated."}}, {"charge": "0", "starting_structures": "5, of which 3 gave electrons to the conduction band", "hydrogen_is": "H on metal", "hydrogen": [{"nearest_O_Å": 2.596, "its_metals": "In at 1.95 Å (4 O), In at 2.03 Å (6 O)", "Bader_charge_e": -0.46}], "trapped_electrons": {"of_the_highest_filled_level": "In with 4 O has 18% (and gains 0.49 e), In with 5 O has 16% (and gains 0.30 e)", "closest_of_those_metals": "In–In at 3.05 Å, against 3.18 in the perfect film"}, "from_the_chosen_site_Å": 0.73, "film's_change": {"furthest_move": "O by 1.16 Å", "move_over_0.5_Å": "1 O", "bonds_broken": "1 In–O and 1 Zn–O", "bonds_made": "1 Zn–O"}, "trapped_electrons'_Kohn–Sham_level_eV": {"r²SCAN": 0.04, "HSE06": -0.49, "DD-PBE0": -1.28, "HISS": -1.08, "HSE06, relaxed": -0.54}, "formation_energy_eV": {"r²SCAN": 4.0, "HSE06": 3.92, "DD-PBE0": 3.97, "HISS": 4.41, "HSE06, relaxed": 3.93}}, {"charge": "−1", "starting_structures": "78, of which 60 gave electrons to the conduction band and 1 went to another place or bonding", "hydrogen_is": "H on metal", "hydrogen": [{"nearest_O_Å": 2.585, "its_metals": "In at 1.87 Å (5 O), In at 2.06 Å (4 O)", "Bader_charge_e": -0.5}], "trapped_electrons": {"of_the_highest_filled_level": "In with 5 O has 17% (and gains 0.56 e), In with 4 O has 17% (and gains 0.67 e)", "closest_of_those_metals": "In–In at 2.79 Å, against 3.18 in the perfect film"}, "from_the_chosen_site_Å": 1.25, "film's_change": {"furthest_move": "O by 1.31 Å", "move_over_0.5_Å": "1 O", "bonds_broken": "1 In–O and 1 Zn–O", "bonds_made": "1 Ga–O and 1 Zn–O"}, "atoms_within_3.5_Å_xyz": "H 0.00 0.00 0.00; In 0.36 1.63 0.85; In 1.57 -0.53 -1.23; Ga -0.53 -2.45 0.26; O -1.76 1.09 1.54; O 1.29 -2.27 0.08; O -1.80 -1.76 -0.92; O 2.67 0.14 0.60; O -0.47 -1.89 2.11; O 0.81 0.67 2.69; O -0.38 2.80 -0.77; In 1.91 -1.26 1.91; Zn -1.46 1.74 -1.98; Zn -1.96 -0.65 2.33; O 0.38 -1.98 -2.51; In 1.61 2.12 -2.08; Ga -1.42 -1.51 -2.80; O 2.27 2.64 0.19", "H's_wavenumbers_cm⁻¹": [1325, 1000, 634], "trapped_electrons'_Kohn–Sham_level_eV": {"r²SCAN": -0.04, "HSE06": -0.63, "DD-PBE0": -1.41, "HISS": -1.19, "HSE06, relaxed": -0.72}, "formation_energy_eV": {"r²SCAN": 4.32, "HSE06": 3.95, "DD-PBE0": 3.62, "HISS": 3.98, "HSE06, relaxed": 3.91}, "of_which_the_images'_correction_in_r²SCAN_eV": 0.08, "to_add_for_a_free_energy_eV": {"for its O, against 0.2 bar of O₂": {"100 °C": -0.39}, "for its H, against 0.05 bar of H₂": {"100 °C": 0.3}, "note": "Those two gases can't be in equilibrium together. In H₂, water sets a far lower potential for O, which wasn't calculated."}}], "level_(+1/−1)_from_the_conduction_edge_eV": {"r²SCAN": 0.78, "HSE06": 0.58, "DD-PBE0": 0.22, "HISS": 0.25, "HSE06, relaxed": 0.54}, "that_level_with_the_lower_forms_one_hop_away_eV": {"r²SCAN": 1.23, "HSE06": 1.07, "DD-PBE0": 0.71, "HISS": 0.68, "HSE06, relaxed": 1.04}, "stable_charge_at_the_conduction_edge,_before_any_hop": {"r²SCAN": "+1", "HSE06": "+1", "DD-PBE0": "+1", "HISS": "+1", "HSE06, relaxed": "+1"}, "those_methods_agree_on_it": true, "formation_energy_of_this_site's_vacancy_with_no_H,_before_any_settling_elsewhere,_by_charge_eV": {"+2": {"r²SCAN": 2.87, "HSE06": 3.06, "DD-PBE0": 3.84, "HISS": 4.19, "HSE06, relaxed": 3.13}, "0": {"r²SCAN": 2.9, "HSE06": 2.72, "DD-PBE0": 2.78, "HISS": 3.28, "HSE06, relaxed": 2.73}}, "energy_of_filling_it_from_H₂,_for_each_H,_with_electrons_at_the_conduction_edge_eV": {"from charge 0 to +1": {"r²SCAN": -0.13, "HSE06": 0.07, "DD-PBE0": 0.4, "HISS": 0.21, "HSE06, relaxed": 0.1}, "from charge +2 to +1": {"r²SCAN": -0.1, "HSE06": -0.27, "DD-PBE0": -0.65, "HISS": -0.71, "HSE06, relaxed": -0.3}}, "repeats": [{"method": "Exact exchange with RPA correlation in our DFT code, on r²SCAN's orbitals, with a screening cutoff of 200 eV and at the same k-point and structures. The program warns of so coarse a mesh, but in one InGaZnO₄ cell a 2×2×2 one moved a level and two barriers by under 0.01 eV (about 1% of a barrier). The gap and the edge are G₀W₀'s, on r²SCAN, with a 2×2×2 mesh and a screening cutoff of 100 eV, and the images' correction is r²SCAN's.", "cell's_gap_eV": 2.64, "level_(+1/−1)_from_the_conduction_edge_eV": 0.23}], "notes": ["At charge 0, in r²SCAN, HSE06 and relaxed HSE06, the highest filled level lies over the conduction edge or within 0.6 eV of it, so in a larger cell the band may take its electrons.", "At charge −1, in r²SCAN, the highest filled level lies over the conduction edge or within 0.3 eV of it, so in a larger cell the band may take its electrons."], "note_on_the_runs": "A run of rough relaxations has up to four, with the time of all and the steps of the longest.", "run_times": ["rough r²SCAN relaxations of a search, in our DFT code, 14 runs (171 atoms): 51 to 378 s each on 8 vCPUs (AMD EPYC, Intel Xeon).", "relaxations with a learned potential, and not DFT, 2 runs (171 atoms): 7 to 8 s each on one shared H100.", "rough r²SCAN relaxations of a search, in our DFT code, 23 runs (171 atoms): 118 to 1,623 s each on 4 vCPUs (AMD EPYC, Intel Xeon).", "r²SCAN relaxation and single point, in our DFT code, 5 runs (171 atoms): 231 to 830 s each on 8 vCPUs (AMD EPYC, Intel Xeon).", "single points in HSE06, DD-PBE0, HISS, with the search for lower states, in our DFT code, 2 runs (171 atoms): 47 to 50 s each on one H200.", "HSE06 relaxation and single point, in our DFT code, 2 runs (171 atoms): 22 to 29 s each on one H200.", "r²SCAN force constants by finite differences, in our DFT code, 3 runs (171 atoms): 277 to 293 s each on 8 vCPUs (AMD EPYC, Intel Xeon).", "single points in HSE06, DD-PBE0, HISS, with the search for lower states, in our DFT code, 2 runs (171 atoms): 47 to 175 s each on one H100.", "HSE06 relaxation and single point, in our DFT code, 2 runs (171 atoms): 24 to 61 s each on one H100.", "the molecule O₂ in each method, in our DFT code (2 atoms): 291 s on 8 vCPUs (AMD EPYC).", "the molecule H₂ in each method, in our DFT code (2 atoms): 179 s on 8 vCPUs (AMD EPYC).", "single point with r²SCAN, then GW, in our DFT code (171 atoms): 40 s on one H200.", "single point with r²SCAN, then the RPA, in our DFT code (171 atoms): 97 s on one H200.", "single point with r²SCAN, then the RPA, in our DFT code (171 atoms): 107 s on one H100.", "single points in r²SCAN, HSE06, DD-PBE0, HISS, with the search for lower states, in our DFT code (171 atoms): 142 s on one H100.", "single points in HSE06, with the search for lower states, in our DFT code (171 atoms): 44 s on one H200."]}